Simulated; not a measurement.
{"material": "amorphous Mg₀.₆Hf₀.₄O₁.₄ on monolayer MoS₂", "family": "amorphous insulators on monolayer channels", "design": {"channel": "MoS2", "host": "Mg", "guest": "Hf", "share": 0.4, "nitrogen": 0}, "what": "one periodic stack of amorphous Mg₀.₆Hf₀.₄O₁.₄ and monolayer MoS₂, with two interfaces", "formula": "Hf21Mg31Mo12H8O77S24", "method": "A stack is periodic, with one perfect trigonal prismatic sheet of 12 formula units between the two faces of a film of the insulator. The film was melted and quenched alone by the learned potential PET-MAD, with every mass set to 25 u, and four hydrogens on each face, which extra anions balance (two H₂O in an oxide). Restraints kept it within 21 Å, the anions apart, and each hydrogen on an anion near its face. That potential, with D3's dispersion, laid the sheet on the film and set the stack's height. Then r²SCAN+rVV10 relaxed its atoms for up to about eight steps at Γ, and r²SCAN at one other k-point lined up the sheet and the film's middle by the potentials at their atoms. The insulator's edges are medians over 6 cells of the glass alone, which PET-MAD quenched and r²SCAN relaxed. They are from PBE0 with 1/ε∞ of exact exchange, in one snapshot of PET-MAD's zero-point and 300 K vibrations. The sheet is cut from the 2H crystal, as r²SCAN+rVV10 relaxes that. Its edges are the free sheet's in HSE06, each moved as spin–orbit coupling moves r²SCAN's. The code is our DFT code, but for the crystal, the spin–orbit shifts and the glass's ε∞, which are VASP's.", "check_against_measurements": {"summary": "This method failed its check, against 20 barriers for holes by photoemission on MoS₂ and WS₂ of one or more layers. A change of insulator was 1.31 eV off (root mean square), where 0.5 was allowed and predicting no change gives 1.28. The values were 1.0 eV off, and the worst, one each of TiO₂ and ZnO, 2.5 eV. Three changes of channel on silica were 0.95 eV off, against 0.57. Six conduction edges by internal photoemission were from 0.4 eV too low to 1.4 eV too high. These figures are from before hydrogen was tethered to the anions in the melt. The channel's gap, which the barrier for electrons subtracts, is unchecked, as are the density, the permittivity and the bonds.", "properties": {}}, "caveats": ["The barriers rest on the dipoles of the film's faces, which the potential and the assumed amount of hydrogen set, and the standard errors leave that out. The potential feels no long-range field, and nothing keeps a film unpolarised. So a stack's barriers are for the film's middle, between faces whose own can differ by 2 eV. An insulator that is grown on a sheet may meet it quite differently, and its screening of the sheet's gap isn't included.", "A stack has a gap if r²SCAN gives it over 0.3 eV at its one k-point. The others are averaged in, and the mean is unsound if they are the majority.", "By our own rule, a cell is partly crystallised if its cations' strongest Bragg peak is over half a perfect crystal's. Glassy ones have 0.15 to 0.4 of it, and some lie between.", "The hybrid's gaps of these glasses can miss those of real films by about 2 eV either way. Silica's is 9.9 eV against a measured 8.9 (Afanas'ev and Stesmans, 2000).", "The quick quench leaves defects in some films, such as molecules of water, or silicon with under four anions."], "this_stack": {"electron_barrier_ev": 3.011, "hole_barrier_ev": 1.111, "r2scan_gap_at_one_k_point_ev": 1.801}, "mean_of_all_stacks": {"electron_barrier_ev": 3.024, "hole_barrier_ev": 1.099, "percent_with_a_gap": 100.0}, "partly_crystallised": false, "strongest_bragg_peak_of_the_cations": 0.306, "closest_pair_across_without_hydrogen": {"atoms": "S–O", "angstrom": 2.95}, "hydrogens_on_no_anion": 0, "oxygens_with_two_or_more_hydrogens": 0, "quench_ps": 14.7, "structure_from_learned_potential": {"lattice_angstrom": [[11.0, 0.0, 0.0], [-5.5, 9.526, 0.0], [0.0, 0.0, 25.706]], "sites_fractional": [["Mo", 0.1679, 0.6675, 0.0592], ["S", 0.8348, 0.3328, 0.9988], ["S", 0.8341, 0.3337, 0.1198], ["Mo", 0.3348, 0.0014, 0.0593], ["S", 0.0019, 0.6683, 0.9987], ["S", 0.0012, 0.6677, 0.1196], ["Mo", 0.1676, 0.1667, 0.0597], ["S", 0.8349, 0.8347, 0.999], ["S", 0.8351, 0.8344, 0.1201], ["Mo", 0.3346, 0.5002, 0.0598], ["S", 0.0013, 0.1671, 0.9993], ["S", 0.001, 0.1674, 0.1201], ["Mo", 0.5018, 0.8344, 0.0594], ["S", 0.1679, 0.5, 0.9992], ["S", 0.1672, 0.5011, 0.12], ["Mo", 0.4999, 0.3319, 0.0593], ["S", 0.1679, 0.0011, 0.999], ["S", 0.1679, 0.0004, 0.12], ["Mo", 0.6679, 0.6685, 0.0594], ["S", 0.3339, 0.3333, 0.9991], ["S", 0.335, 0.3332, 0.1201], ["Mo", 0.8347, 0.0007, 0.0597], ["S", 0.5009, 0.6672, 0.999], ["S", 0.5014, 0.6681, 0.1201], ["Mo", 0.6676, 0.1669, 0.0593], ["S", 0.3351, 0.8344, 0.999], ["S", 0.3352, 0.8351, 0.1191], ["Mo", 0.8356, 0.5001, 0.0589], ["S", 0.5014, 0.167, 0.9987], ["S", 0.5016, 0.1672, 0.1198], ["Mo", 0.0015, 0.8345, 0.0594], ["S", 0.6662, 0.5003, 0.9995], ["S", 0.6686, 0.5003, 0.1183], ["Mo", 0.0008, 0.3332, 0.0597], ["S", 0.6683, 0.0006, 0.999], ["S", 0.6679, 0.0011, 0.1199], ["O", 0.7574, 0.3064, 0.5942], ["Mg", 0.2485, 0.622, 0.3711], ["Mg", 0.4973, 0.6581, 0.6895], ["O", 0.605, 0.7588, 0.6163], ["O", 0.2784, 0.5239, 0.5167], ["O", 0.3312, 0.9528, 0.7423], ["O", 0.4088, 0.4801, 0.835], ["Mg", 0.0843, 0.7037, 0.4473], ["Hf", 0.9383, 0.4882, 0.3544], ["Hf", 0.6254, 0.9539, 0.635], ["O", 0.4572, 0.8265, 0.6829], ["Hf", 0.6477, 0.4935, 0.714], ["Hf", 0.9795, 0.1124, 0.6912], ["O", 0.5833, 0.842, 0.4003], ["O", 0.1802, 0.4364, 0.7831], ["Mg", 0.3095, 0.9778, 0.4071], ["O", 0.4947, 0.4515, 0.3428], ["O", 0.5639, 0.0933, 0.3544], ["O", 0.6173, 0.1164, 0.6797], ["Mg", 0.3625, 0.6199, 0.8122], ["Mg", 0.2305, 0.1267, 0.314], ["O", 0.0605, 0.5589, 0.6183], ["O", 0.1811, 0.8347, 0.6419], ["O", 0.5156, 0.7177, 0.7636], ["Mg", 0.4824, 0.8887, 0.3437], ["Mg", 0.7649, 0.5787, 0.2866], ["Mg", 0.1549, 0.7744, 0.3021], ["Mg", 0.9873, 0.8897, 0.7923], ["O", 0.1782, 0.9159, 0.5323], ["Mg", 0.4724, 0.8921, 0.7588], ["O", 0.3365, 0.1638, 0.6451], ["O", 0.9949, 0.9796, 0.6389], ["Mg", 0.4443, 0.6376, 0.5685], ["O", 0.5673, 0.7404, 0.5066], ["O", 0.8484, 0.5261, 0.7161], ["O", 0.6974, 0.6902, 0.703], ["O", 0.2607, 0.7729, 0.2427], ["Hf", 0.523, 0.2641, 0.4873], ["O", 0.4383, 0.7033, 0.3124], ["Hf", 0.5653, 0.6693, 0.3589], ["O", 0.7484, 0.0513, 0.4754], ["Mg", 0.2485, 0.0751, 0.578], ["Mg", 0.9797, 0.7795, 0.551], ["O", 0.3686, 0.5534, 0.4033], ["O", 0.3016, 0.459, 0.2356], ["Hf", 0.2907, 0.3361, 0.7759], ["Mg", 0.9515, 0.3318, 0.6171], ["Hf", 0.9162, 0.794, 0.3744], ["O", 0.0998, 0.2645, 0.6288], ["Hf", 0.6779, 0.146, 0.4251], ["O", 0.7645, 0.9502, 0.6893], ["O", 0.4212, 0.4415, 0.5824], ["O", 0.3441, 0.1659, 0.3795], ["O", 0.4023, 0.3418, 0.4652], ["O", 0.6019, 0.3996, 0.6452], ["Hf", 0.1496, 0.5943, 0.5396], ["Mg", 0.2237, 0.9963, 0.6917], ["O", 0.0834, 0.931, 0.3093], ["O", 0.8958, 0.6097, 0.4075], ["Hf", 0.7373, 0.8632, 0.4661], ["O", 0.6229, 0.5268, 0.2357], ["O", 0.2607, 0.186, 0.8264], ["O", 0.429, 0.4378, 0.7146], ["Mg", 0.2666, 0.3431, 0.5155], ["O", 0.9056, 0.9628, 0.4051], ["O", 0.0785, 0.5304, 0.4163], ["Mg", 0.7372, 0.1755, 0.7455], ["O", 0.1542, 0.1508, 0.5361], ["O", 0.8235, 0.347, 0.7913], ["O", 0.3321, 0.7723, 0.8146], ["Mg", 0.7972, 0.8139, 0.6417], ["O", 0.8522, 0.6786, 0.6124], ["O", 0.6681, 0.9953, 0.78], ["Mg", 0.4364, 0.4104, 0.2622], ["O", 0.1342, 0.6388, 0.718], ["O", 0.7147, 0.6934, 0.4211], ["Mg", 0.9824, 0.077, 0.5743], ["O", 0.1601, 0.2429, 0.3406], ["O", 0.1321, 0.2749, 0.4417], ["Mg", 0.7369, 0.1443, 0.5422], ["O", 0.7724, 0.5069, 0.8906], ["O", 0.1833, 0.2024, 0.7175], ["O", 0.465, 0.0593, 0.4606], ["Mg", 0.6331, 0.5204, 0.5833], ["O", 0.9925, 0.3822, 0.5326], ["Hf", 0.1857, 0.7957, 0.7838], ["O", 0.4475, 0.1804, 0.5553], ["O", 0.0446, 0.8298, 0.7276], ["O", 0.8964, 0.8923, 0.5175], ["Mg", 0.3667, 0.9192, 0.5261], ["O", 0.268, 0.746, 0.4794], ["Hf", 0.0084, 0.4488, 0.7568], ["O", 0.7507, 0.7334, 0.3217], ["Mg", 0.0885, 0.9986, 0.4815], ["O", 0.115, 0.5491, 0.3127], ["O", 0.1014, 0.8844, 0.422], ["O", 0.9869, 0.6249, 0.5151], ["Hf", 0.9889, 0.6852, 0.6693], ["O", 0.7444, 0.3995, 0.316], ["O", 0.721, 0.2657, 0.4895], ["O", 0.8216, 0.0906, 0.599], ["O", 0.8028, 0.7259, 0.8033], ["Hf", 0.5422, 0.2645, 0.338], ["O", 0.2869, 0.8225, 0.3619], ["Mg", 0.9922, 0.1612, 0.385], ["Hf", 0.8059, 0.5327, 0.8172], ["O", 0.1374, 0.9067, 0.8352], ["Mg", 0.2774, 0.6096, 0.262], ["O", 0.4094, 0.2245, 0.278], ["O", 0.936, 0.0152, 0.763], ["O", 0.0149, 0.6036, 0.8084], ["O", 0.6272, 0.3278, 0.413], ["O", 0.3144, 0.5449, 0.6536], ["Mg", 0.0157, 0.3587, 0.457], ["Hf", 0.724, 0.8515, 0.7627], ["O", 0.8754, 0.263, 0.3931], ["Hf", 0.2664, 0.7034, 0.6526], ["O", 0.5472, 0.0227, 0.5783], ["Mg", 0.8342, 0.4344, 0.5339], ["O", 0.6128, 0.4238, 0.7854], ["O", 0.6725, 0.467, 0.5158], ["Hf", 0.3078, 0.3409, 0.3963], ["O", 0.9549, 0.6656, 0.3152], ["Hf", 0.3045, 0.345, 0.6464], ["Hf", 0.5608, 0.2049, 0.6229], ["Mg", 0.7188, 0.5278, 0.443], ["O", 0.9311, 0.2766, 0.7056], ["Mg", 0.3987, 0.674, 0.4652], ["O", 0.3298, 0.7412, 0.5783], ["H", 0.2446, 0.4055, 0.2067], ["H", 0.2838, 0.8186, 0.2095], ["H", 0.6371, 0.5252, 0.1988], ["H", 0.0239, 0.9076, 0.279], ["H", 0.202, 0.0085, 0.8371], ["H", 0.8356, 0.5382, 0.9196], ["H", 0.3024, 0.2232, 0.8598], ["H", 0.5039, 0.4987, 0.8379]]}, "structure_after_r2scan": {"lattice_angstrom": [[11.0, 0.0, 0.0], [-5.5, 9.526, 0.0], [0.0, 0.0, 25.706]], "sites_fractional": [["Mo", 0.1606, 0.6955, 0.0524], ["S", 0.8275, 0.3611, 0.9917], ["S", 0.8267, 0.3622, 0.1131], ["Mo", 0.3272, 0.0291, 0.052], ["S", 0.9945, 0.6956, 0.9914], ["S", 0.9934, 0.6954, 0.1129], ["Mo", 0.1602, 0.1953, 0.0521], ["S", 0.8269, 0.8624, 0.9913], ["S", 0.8273, 0.8622, 0.113], ["Mo", 0.3273, 0.5289, 0.0524], ["S", 0.9936, 0.1957, 0.9916], ["S", 0.994, 0.1953, 0.1132], ["Mo", 0.4938, 0.8622, 0.0523], ["S", 0.1604, 0.5286, 0.9917], ["S", 0.1609, 0.5291, 0.1133], ["Mo", 0.4932, 0.3615, 0.0521], ["S", 0.1605, 0.029, 0.9912], ["S", 0.1603, 0.0285, 0.1129], ["Mo", 0.6601, 0.6961, 0.0522], ["S", 0.3268, 0.3621, 0.9913], ["S", 0.3271, 0.3616, 0.1128], ["Mo", 0.8272, 0.0289, 0.0523], ["S", 0.4934, 0.6955, 0.9914], ["S", 0.4936, 0.6956, 0.1132], ["Mo", 0.6603, 0.1953, 0.0523], ["S", 0.3271, 0.862, 0.9914], ["S", 0.3273, 0.8628, 0.1128], ["Mo", 0.8271, 0.5285, 0.052], ["S", 0.4939, 0.1955, 0.9912], ["S", 0.4936, 0.1954, 0.113], ["Mo", 0.9936, 0.8621, 0.052], ["S", 0.6593, 0.5291, 0.9918], ["S", 0.6605, 0.5289, 0.112], ["Mo", 0.9939, 0.362, 0.0526], ["S", 0.6604, 0.0287, 0.9915], ["S", 0.6604, 0.0289, 0.113], ["O", 0.756, 0.298, 0.5958], ["Mg", 0.25, 0.6189, 0.3739], ["Mg", 0.4984, 0.6498, 0.6919], ["O", 0.6057, 0.7508, 0.6185], ["O", 0.2787, 0.5149, 0.5193], ["O", 0.3318, 0.9418, 0.7449], ["O", 0.4113, 0.471, 0.8374], ["Mg", 0.0831, 0.6955, 0.4506], ["Hf", 0.9396, 0.4817, 0.3567], ["Hf", 0.6266, 0.9467, 0.6372], ["O", 0.4586, 0.8178, 0.6852], ["Hf", 0.6484, 0.4856, 0.7163], ["Hf", 0.9799, 0.1037, 0.6932], ["O", 0.5936, 0.8442, 0.4005], ["O", 0.1807, 0.426, 0.7858], ["Mg", 0.3102, 0.9707, 0.4084], ["O", 0.4998, 0.4487, 0.3446], ["O", 0.5692, 0.0887, 0.355], ["O", 0.6177, 0.1074, 0.6814], ["Mg", 0.3631, 0.6097, 0.8147], ["Mg", 0.2336, 0.1208, 0.3157], ["O", 0.0604, 0.5491, 0.6216], ["O", 0.181, 0.8252, 0.6442], ["O", 0.5166, 0.7084, 0.766], ["Mg", 0.488, 0.8852, 0.3445], ["Mg", 0.7684, 0.574, 0.2877], ["Mg", 0.1563, 0.7666, 0.3027], ["Mg", 0.9889, 0.8803, 0.7942], ["O", 0.1801, 0.9092, 0.5334], ["Mg", 0.4739, 0.8825, 0.7617], ["O", 0.3384, 0.1551, 0.6472], ["O", 0.9956, 0.9714, 0.6406], ["Mg", 0.4462, 0.6302, 0.5706], ["O", 0.5686, 0.7344, 0.5078], ["O", 0.8498, 0.5195, 0.7203], ["O", 0.699, 0.6819, 0.705], ["O", 0.2515, 0.7564, 0.2406], ["Hf", 0.5244, 0.2555, 0.4888], ["O", 0.4463, 0.7017, 0.3123], ["Hf", 0.5709, 0.667, 0.3604], ["O", 0.7527, 0.0463, 0.4777], ["Mg", 0.2497, 0.0677, 0.5794], ["Mg", 0.9827, 0.7741, 0.5538], ["O", 0.373, 0.5511, 0.4044], ["O", 0.3063, 0.4546, 0.2359], ["Hf", 0.2931, 0.3278, 0.7776], ["Mg", 0.9502, 0.3219, 0.6193], ["Hf", 0.9189, 0.7878, 0.3766], ["O", 0.1002, 0.2558, 0.6309], ["Hf", 0.6792, 0.136, 0.4267], ["O", 0.7653, 0.9419, 0.6914], ["O", 0.4221, 0.4323, 0.5848], ["O", 0.3465, 0.1598, 0.3811], ["O", 0.4059, 0.3365, 0.4665], ["O", 0.6038, 0.391, 0.6477], ["Hf", 0.1493, 0.5849, 0.5423], ["Mg", 0.2256, 0.9865, 0.6941], ["O", 0.0854, 0.9254, 0.3114], ["O", 0.8957, 0.6017, 0.4096], ["Hf", 0.74, 0.8582, 0.468], ["O", 0.6255, 0.5199, 0.2363], ["O", 0.2715, 0.1765, 0.8268], ["O", 0.4307, 0.4295, 0.7167], ["Mg", 0.2706, 0.3361, 0.5175], ["O", 0.9115, 0.9583, 0.4078], ["O", 0.0794, 0.524, 0.4184], ["Mg", 0.7374, 0.1671, 0.7479], ["O", 0.1556, 0.1439, 0.5377], ["O", 0.8251, 0.337, 0.7942], ["O", 0.3331, 0.7627, 0.8182], ["Mg", 0.7983, 0.8053, 0.6437], ["O", 0.8535, 0.6697, 0.6148], ["O", 0.6699, 0.9869, 0.7823], ["Mg", 0.4403, 0.4062, 0.2656], ["O", 0.1356, 0.6286, 0.7207], ["O", 0.7166, 0.6883, 0.4224], ["Mg", 0.9841, 0.0707, 0.5763], ["O", 0.1659, 0.2407, 0.341], ["O", 0.1357, 0.27, 0.4425], ["Mg", 0.7381, 0.1375, 0.5443], ["O", 0.778, 0.4988, 0.8929], ["O", 0.184, 0.1951, 0.7197], ["O", 0.4671, 0.0507, 0.4614], ["Mg", 0.6348, 0.5117, 0.5856], ["O", 0.9919, 0.3735, 0.5345], ["Hf", 0.1869, 0.7851, 0.7865], ["O", 0.4489, 0.1721, 0.5566], ["O", 0.0458, 0.8192, 0.7303], ["O", 0.8973, 0.8846, 0.5193], ["Mg", 0.3678, 0.9106, 0.5275], ["O", 0.2679, 0.7364, 0.4814], ["Hf", 0.0093, 0.4389, 0.7594], ["O", 0.755, 0.7296, 0.3227], ["Mg", 0.088, 0.9923, 0.4824], ["O", 0.1182, 0.5444, 0.3148], ["O", 0.1033, 0.8759, 0.4235], ["O", 0.9879, 0.6177, 0.5183], ["Hf", 0.9901, 0.6748, 0.6716], ["O", 0.7467, 0.3945, 0.3172], ["O", 0.7214, 0.2577, 0.4907], ["O", 0.8234, 0.0847, 0.6016], ["O", 0.8041, 0.7159, 0.8057], ["Hf", 0.5465, 0.2585, 0.34], ["O", 0.2919, 0.8192, 0.3615], ["Mg", 0.9966, 0.1561, 0.3855], ["Hf", 0.8074, 0.5233, 0.8181], ["O", 0.139, 0.8976, 0.8379], ["Mg", 0.2807, 0.6036, 0.2647], ["O", 0.4132, 0.2195, 0.2796], ["O", 0.9378, 0.0063, 0.7652], ["O", 0.0164, 0.5935, 0.8111], ["O", 0.6285, 0.3209, 0.4143], ["O", 0.3146, 0.5353, 0.6562], ["Mg", 0.0165, 0.3507, 0.4585], ["Hf", 0.7257, 0.8436, 0.7646], ["O", 0.8766, 0.2561, 0.3941], ["Hf", 0.2683, 0.695, 0.6552], ["O", 0.5471, 0.0127, 0.5801], ["Mg", 0.834, 0.4263, 0.5354], ["O", 0.6137, 0.414, 0.7876], ["O", 0.6729, 0.4588, 0.5175], ["Hf", 0.3122, 0.3375, 0.3977], ["O", 0.9575, 0.6599, 0.3174], ["Hf", 0.3045, 0.3372, 0.6486], ["Hf", 0.5597, 0.1955, 0.6249], ["Mg", 0.7167, 0.5199, 0.4442], ["O", 0.9314, 0.267, 0.7083], ["Mg", 0.3976, 0.6629, 0.4681], ["O", 0.33, 0.7318, 0.5809], ["H", 0.2256, 0.3796, 0.2191], ["H", 0.2912, 0.8169, 0.2111], ["H", 0.6363, 0.5371, 0.1996], ["H", 0.022, 0.9007, 0.2823], ["H", 0.2042, 0.9998, 0.8386], ["H", 0.8567, 0.5402, 0.9163], ["H", 0.3311, 0.2151, 0.8569], ["H", 0.5078, 0.4921, 0.8385]]}, "definitions": "The barrier for holes is the channel's valence edge less the insulator's, and that for electrons is the insulator's conduction edge less the channel's. By our own rule, the glass's valence edge passes over one filled level for every 20 anions, which in oxides usually puts it 0.2 to 0.7 eV under the highest, and with nitrogen can put it further. Its conduction edge passes over up to as many empty levels that are spread over fewer than ten atoms.", "run_times": ["r²SCAN and HSE06 on the channel in our DFT code, 2 runs (3 to 12 atoms): 8 to 30 s each on 16 vCPUs (AMD EPYC, Intel Xeon).", "melt, quench and vibrations of the glass with PET-MAD, 6 runs (113 atoms): 3,678 to 3,972 s each on 4 vCPUs (AMD EPYC).", "r²SCAN relaxation of the glass in our DFT code, 6 runs (113 atoms): 161 to 482 s each on 16 vCPUs (AMD EPYC, Intel Xeon).", "levels of the glass in our DFT code, once with HSE06 and twice with dielectric-dependent PBE0, 6 runs (113 atoms): 420 to 601 s each on 16 vCPUs (AMD EPYC).", "melt and quench of the film with PET-MAD, 16 runs (137 atoms): 1,039 to 3,076 s each on 4 vCPUs (AMD EPYC, Intel Xeon).", "relaxation of the sheet on the film with PET-MAD and D3, 16 runs (173 atoms): 224 to 671 s each on 4 vCPUs (AMD EPYC, Intel Xeon).", "r²SCAN+rVV10 relaxation of the stack in our DFT code, 16 runs (173 atoms): 75 to 170 s each on 16 vCPUs (AMD EPYC, Intel Xeon)."]}